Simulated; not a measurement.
{"formula": "Rb2NaSbCl6", "space_group": "Fm-3m", "property": "spin–orbit splittings at the band edges", "method": {"name": "r²SCAN with spin–orbit coupling", "program": "dft", "known_error": "In our tests on 11 semiconductors with no atom heavier than tellurium, r²SCAN's split-off energies were typically 5% under the measured ones (in Carrier and Wei, arXiv:cond-mat/0403409), while its gaps are usually too narrow, and its spin splittings have had only one test against measurement (Sakano et al., arXiv:1205.3005)."}, "notes": ["The bands, and so the gap, were made self-consistent with spin–orbit coupling, with no atom moved.", "The crystal has an inversion, which with time reversal keeps every level twofold, so no band's spins are split.", "The remaining notes are on the crystal's structure and ground state.", "The gap of a halide in r²SCAN+rVV10 is typically 25 to 35% too narrow, by our tests."], "values": {"r²SCAN_gap_without_the_coupling_eV": 3.39, "r²SCAN_gap_with_the_coupling_eV": 3.29, "valence_top_at": "W", "conduction_bottom_at": "L", "valence_spin_splitting_meV": 0, "valence_spin_splitting_coefficient_α_eV_Å": 0, "conduction_spin_splitting_meV": 0, "conduction_spin_splitting_coefficient_α_eV_Å": 0}, "structure": {"cell": {"a": 10.58}, "sites": [["Rb", "8c", 0.25, 0.25, 0.25], ["Na", "4a", 0, 0, 0], ["Sb", "4b", 0.5, 0.5, 0.5], ["Cl", "24e", 0.2517, 0, 0]], "relaxed_in": "r²SCAN+rVV10", "starting_structure": "a calculated one from the Materials Project"}, "ground_state": {"method": "r²SCAN+rVV10", "program": "dft", "energy_above_hull_meV_per_atom": 29, "magnetic_order": "none"}, "notes_on_the_results": {"notes": ["Without the coupling, the conduction edge at L has three levels within 1.01 eV. With it, the second pair of levels there lies 973 meV higher than the first, and the third 1.29 eV higher. The closest fit to one threefold level has a split-off energy of 588 meV. That doesn't count as a value, since levels so far apart may be unrelated, and fit by chance.", "Without the coupling, the valence edge isn't a threefold level that lies clear of the other bands, so it gets no split-off energy.", "The remaining notes are on the crystal's structure and ground state.", "Another structure of this formula, one from Alexandria in space group P2_1/c, lies 19 meV per atom below the crystal."]}, "run_times": {"this_property": ["r²SCAN single point, 2 runs (10 atoms): 7 s (5×5×5 k-mesh) and 8 s (3×3×3 k-mesh) on 4 vCPUs (Intel Xeon).", "r²SCAN single point with band energies, 2 runs (10 atoms, 3×3×3 k-mesh): 8 s (bands at 13 k-points) and 9 s (bands at 22 k-points) on 4 vCPUs (Intel Xeon).", "r²SCAN+SOC single point with band energies (10 atoms, 3×3×3 k-mesh, with a search for the band edges over many further k-points): 7 s on 16 vCPUs (Intel Xeon).", "Together these used 4.0 vCPU-minutes."]}}